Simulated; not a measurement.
{"subject": "Diffusion of the Hf interstitial, at charge +4, along the (101) twin boundary of HfO2 (monoclinic)", "series": ["Interstitials diffusing along the (101) twin boundary of HfO2 (monoclinic), in which the moving element or its charge changes", "Diffusion of the Hf interstitial, at charge +4, along grain boundaries of HfO2 (monoclinic), in which the boundary changes"], "method": "Plane-wave PAW r²SCAN, at a cutoff of 540 eV, with no spin–orbit coupling, zero-point energy, tunnelling or entropy. The periodic cell has 240 sites and one defect, 9.5 Å from its images. Its size is fixed, as are the atoms at its second boundary, 16.9 Å away. The perfect crystal's cell has 240 sites, and meshes that are about as dense. A learned potential proposed the defect's forms and the hops between them, some of several atoms at once, within about 4.5 Å of the boundary. An optimiser of ours then relaxed on r²SCAN's forces the forms that might be lowest, and the forms and saddles of the lowest routes, aiming at 0.03 eV/Å, on 2 k-points and with a Gaussian smearing of 0.01 eV. Those runs had no spin. For some lesser hop it found only a path that stays under the route's top, and no saddle. Hops in which atoms pass from site to site in a ring round the cell were left out. Each relaxed hop was traced from end to end, in steps that move no atom by more than about 0.7 Å, so a short one may have no points but its ends and its top. No frequencies were calculated. Each energy is a single point on 2 k-points, with a search for lower electronic states, extrapolated from a smearing of 0.01 eV. In the hybrids that search is the program's lighter one. The other methods are such single points on r²SCAN's deciding structures, on 2 k-points, scaled to their own volume of HfO2: HSE06 (510 eV, lengths × 1), DD-PBE0 (510 eV, lengths × 1.001) and PBEsol (510 eV, lengths × 0.9974). Lengths, charges and moments are r²SCAN's. DD-PBE0 is a dielectric-dependent hybrid, whose share of exact exchange, 0.22, is one over r²SCAN's electronic permittivity of the host. The cell's charge is fixed, on a uniform background, with no correction for its images. Levels are means over the k-points, counted from the perfect crystal's valence edge. One with little share near the defect is the host's. The cell's charge bends the bands, and so shifts them by tenths of an eV or more. A route is a chain of hops that carries the defect on without end, at least partly along the named direction, and its migration barrier is its highest point over that defect's lowest form. Of the host's atoms only Hf was sent from site to site, so forms and routes with antisites weren't sought, though any that turned up count. They could raise or lower the barrier. The clean boundary has the crystal's composition, and a strongly bound defect may mean that a real one doesn't. Each migration barrier counts from the lowest state in its own cell, so where the boundary binds the mover it can have a higher one than the crystal and still carry more.", "known_errors": "In random cases with a gap, a second search, twice as hard and on another potential, changed the easiest direction's value by 0.14 eV on average (10% of the mean value), and by over 0.1 eV in 2 of 12, and the other direction's by 0.05 eV on average (3% of the mean value), and by over 0.1 eV in 1 of 10. In tests, mostly of metals' grain boundaries, a new search in a cell of about twice the area changed the easiest direction's value by 0.15 eV on average (8% of the mean value), and by over 0.1 eV in 7 of 12, and the other direction's by 0.13 eV on average (6% of the mean value), and by over 0.1 eV in 3 of 11. One ordered boundary or interface at 0 K isn't a real one, which is more disordered and has many routes.", "lab_check": "This sort missed its lab check, of migration barriers in oxides. The mean error of r²SCAN was 2.69 eV for 6 measured activation energies, none in HfO₂ (75% of their size, with all of ours too low). Differences between movers in one oxide were off by 2.33 eV, or 166% of their measured size. A measured one can include the cost of forming the defect, which a migration barrier doesn't.", "clean_boundary": {"method": "r²SCAN", "crystal": "monoclinic", "disorientation_deg": 180.0, "energy_J_m2": 0.624, "excess_volume_A": 0.1, "roomiest_hole_radius_A": 2.08, "roomiest_hole_radius_in_the_bulk_A": 2.03, "repeat_in_coincidence_cells": 1, "found_by": "A search of 1,187 trials on interatomic potentials, ranked by the learned PET-MAD, varied the grains' slide, the boundary's number of atoms and its repeat, at the crystal's composition. r²SCAN relaxed the lowest candidates, and this is the lowest of those that ended soundly, or the simplest that ties with it."}, "gap_of_the_perfect_crystal_eV": {"r²SCAN": 4.59, "HSE06": 5.68, "DD-PBE0": 6.15, "PBEsol": 4.0}, "in_the_perfect_crystal": [{"defect": "the Hf interstitial", "searched": {"PET-MAD": {"starts": 89, "forms": 9, "paths": 125}, "r²SCAN": {"forms": 8, "paths": 2, "further_tops_looked_at": 3}}, "forms": [{"form": "A", "Hf_atom_farthest_off_a_site": {"neighbours_A": {"O": [1.97, 1.99, 2.05, 2.08, 2.13, 2.31]}, "next_atom_beyond_those_A": 2.48, "Voronoi_volume_A3": 8.9, "from_the_nearest_Hf_site_A": 2.15, "Bader_charge_e": 2.5}, "host_atoms_well_off_their_sites": 1, "levels": {"r²SCAN": {"highest_filled": {"eV": -0.02, "share_near_the_defect": 0.0}, "lowest_empty": {"eV": 3.37, "share_near_the_defect": 0.79}}, "HSE06": {"highest_filled": {"eV": -0.01, "share_near_the_defect": 0.0}, "lowest_empty": {"eV": 4.39, "share_near_the_defect": 0.8}}}, "over_the_lowest_form_eV": {"r²SCAN": 0.0}}, {"form": "B", "Hf_atom_farthest_off_a_site": {"neighbours_A": {"O": [1.99, 2.02, 2.04, 2.06, 2.12, 2.28, 2.37]}, "next_atom_beyond_those_A": 2.82, "Voronoi_volume_A3": 8.7, "from_the_nearest_Hf_site_A": 1.96, "Bader_charge_e": 2.54}, "host_atoms_well_off_their_sites": 2, "levels": {"r²SCAN": {"highest_filled": {"eV": -0.03, "share_near_the_defect": 0.01}, "lowest_empty": {"eV": 3.85, "share_near_the_defect": 0.71}}}, "over_the_lowest_form_eV": {"r²SCAN": 0.32}}, {"form": "C", "Hf_atom_farthest_off_a_site": {"neighbours_A": {"O": [1.99, 1.99, 2.0, 2.01, 2.17, 2.22]}, "next_atom_beyond_those_A": 2.76, "Voronoi_volume_A3": 8.8, "from_the_nearest_Hf_site_A": 2.26, "Bader_charge_e": 2.55}, "host_atoms_well_off_their_sites": 1, "levels": {"r²SCAN": {"highest_filled": {"eV": -0.02, "share_near_the_defect": 0.01}, "lowest_empty": {"eV": 3.4, "share_near_the_defect": 0.77}}}, "over_the_lowest_form_eV": {"r²SCAN": 0.47}}, {"form": "D", "Hf_atom_farthest_off_a_site": {"neighbours_A": {"O": [1.95, 1.97, 2.06, 2.12, 2.28, 2.29, 2.39]}, "next_atom_beyond_those_A": 2.64, "Voronoi_volume_A3": 9.1, "from_the_nearest_Hf_site_A": 2.08, "Bader_charge_e": 2.55}, "host_atoms_well_off_their_sites": 2, "levels": {"r²SCAN": {"highest_filled": {"eV": -0.03, "share_near_the_defect": 0.02}, "lowest_empty": {"eV": 3.6, "share_near_the_defect": 0.77}}}, "over_the_lowest_form_eV": {"r²SCAN": 1.41}}, {"form": "E", "Hf_atom_farthest_off_a_site": {"neighbours_A": {"O": [1.94, 1.97, 2.08, 2.15, 2.17, 2.25, 2.49]}, "next_atom_beyond_those_A": 2.79, "Voronoi_volume_A3": 9.0, "from_the_nearest_Hf_site_A": 2.14, "Bader_charge_e": 2.56}, "host_atoms_well_off_their_sites": 2, "levels": {"r²SCAN": {"highest_filled": {"eV": -0.03, "share_near_the_defect": 0.02}, "lowest_empty": {"eV": 3.78, "share_near_the_defect": 0.79}}}, "over_the_lowest_form_eV": {"r²SCAN": 1.48}}, {"form": "F", "Hf_atom_farthest_off_a_site": {"neighbours_A": {"O": [1.96, 1.99, 2.03, 2.05, 2.06, 2.39]}, "next_atom_beyond_those_A": 2.87, "Voronoi_volume_A3": 9.2, "from_the_nearest_Hf_site_A": 1.82, "Bader_charge_e": 2.53}, "host_atoms_well_off_their_sites": 3, "levels": {"r²SCAN": {"highest_filled": {"eV": -0.03, "share_near_the_defect": 0.01}, "lowest_empty": {"eV": 3.59, "share_near_the_defect": 0.78}}}, "over_the_lowest_form_eV": {"r²SCAN": 1.59}}, {"form": "G", "Hf_atom_farthest_off_a_site": {"neighbours_A": {"O": [1.94, 1.99, 2.05, 2.12, 2.15, 2.23]}, "next_atom_beyond_those_A": 2.62, "Voronoi_volume_A3": 9.1, "from_the_nearest_Hf_site_A": 2.08, "Bader_charge_e": 2.52}, "host_atoms_well_off_their_sites": 2, "levels": {"r²SCAN": {"highest_filled": {"eV": 0.04, "share_near_the_defect": 0.01}, "lowest_empty": {"eV": 3.38, "share_near_the_defect": 0.81}}}, "over_the_lowest_form_eV": {"r²SCAN": 1.73}}, {"form": "H", "Hf_atom_farthest_off_a_site": {"neighbours_A": {"O": [1.97, 2.0, 2.04, 2.06, 2.15, 2.19]}, "next_atom_beyond_those_A": 2.7, "Voronoi_volume_A3": 9.1, "from_the_nearest_Hf_site_A": 2.17, "Bader_charge_e": 2.54}, "host_atoms_well_off_their_sites": 2, "levels": {"r²SCAN": {"highest_filled": {"eV": 0.02, "share_near_the_defect": 0.05}, "lowest_empty": {"eV": 3.72, "share_near_the_defect": 0.79}}}, "over_the_lowest_form_eV": {"r²SCAN": 1.92}}], "main_hops": [{"hop": 1, "between_forms": ["G", "A"], "atoms_that_move_A": [["Hf", 1.94]], "Hf_at_the_top": {"neighbours_A": {"O": [1.91, 1.99, 2.01, 2.05, 2.15]}, "next_atom_beyond_those_A": 2.78, "Voronoi_volume_A3": 9.8, "Bader_charge_e": 2.51}, "levels": {"r²SCAN": {"highest_filled": {"eV": -0.01, "share_near_the_defect": 0.13}, "lowest_empty": {"eV": 3.5, "share_near_the_defect": 0.9}}, "HSE06": {"highest_filled": {"eV": -0.01, "share_near_the_defect": 0.13}, "lowest_empty": {"eV": 4.49, "share_near_the_defect": 0.91}}}, "top_over_its_two_ends_eV": {"r²SCAN": [0.5, 2.23]}, "top_over_the_lowest_form_eV": {"r²SCAN": 2.23}}, {"hop": 2, "between_forms": ["A", "G"], "atoms_that_move_A": [["Hf", 1.52], ["Hf", 1.17]], "Hf_at_the_top": {"neighbours_A": {"O": [1.91, 1.95, 2.04, 2.12]}, "next_atom_beyond_those_A": 2.53, "Voronoi_volume_A3": 10.6, "Bader_charge_e": 2.63}, "levels": {"r²SCAN": {"highest_filled": {"eV": -0.02, "share_near_the_defect": 0.12}, "lowest_empty": {"eV": 3.2, "share_near_the_defect": 0.88}}, "HSE06": {"highest_filled": {"eV": -0.01, "share_near_the_defect": 0.1}, "lowest_empty": {"eV": 4.22, "share_near_the_defect": 0.88}}}, "top_over_its_two_ends_eV": {"r²SCAN": [2.28, 0.55]}, "top_over_the_lowest_form_eV": {"r²SCAN": 2.28}}], "lowest_route_in_any_direction": {"hops_in_a_repeat": 3, "repeat_A": 5.11, "highest_hop": 2, "migration_barrier_eV": {"r²SCAN": 2.28, "HSE06": 2.28, "DD-PBE0": 2.26, "PBEsol": 2.18}}}], "at_the_boundary": [{"defect": "the Hf interstitial", "searched": {"PET-MAD": {"starts": 202, "forms": 51, "paths": 195}, "r²SCAN": {"forms": 28, "paths": 9, "further_tops_looked_at": 34}}, "forms": [{"form": "A", "Hf_atom_farthest_off_a_site": {"height_A": 1.68, "neighbours_A": {"O": [2.06, 2.11, 2.11, 2.11, 2.17, 2.18, 2.2]}, "next_atom_beyond_those_A": 2.94, "Voronoi_volume_A3": 8.9, "from_the_nearest_Hf_site_A": 2.47, "Bader_charge_e": 2.57}, "host_atoms_well_off_their_sites": 1, "levels": {"r²SCAN": {"highest_filled": {"eV": 0.44, "share_near_the_defect": 0.0}, "lowest_empty": {"eV": 3.11, "share_near_the_defect": 0.75}}, "HSE06": {"highest_filled": {"eV": 0.48, "share_near_the_defect": 0.0}, "lowest_empty": {"eV": 4.07, "share_near_the_defect": 0.75}}}, "over_the_lowest_form_eV": {"r²SCAN": 0.0}}, {"form": "B", "Hf_atom_farthest_off_a_site": {"height_A": 1.66, "neighbours_A": {"O": [1.99, 2.03, 2.04, 2.11, 2.2, 2.33, 2.35]}, "next_atom_beyond_those_A": 2.85, "Voronoi_volume_A3": 8.9, "from_the_nearest_Hf_site_A": 2.48, "Bader_charge_e": 2.54}, "host_atoms_well_off_their_sites": 1, "levels": {"r²SCAN": {"highest_filled": {"eV": 0.45, "share_near_the_defect": 0.0}, "lowest_empty": {"eV": 2.76, "share_near_the_defect": 0.81}}, "HSE06": {"highest_filled": {"eV": 0.49, "share_near_the_defect": 0.0}, "lowest_empty": {"eV": 3.7, "share_near_the_defect": 0.82}}}, "over_the_lowest_form_eV": {"r²SCAN": 0.06}}, {"form": "C", "Hf_atom_farthest_off_a_site": {"height_A": 1.63, "neighbours_A": {"O": [1.97, 2.03, 2.08, 2.11, 2.23, 2.24, 2.34]}, "next_atom_beyond_those_A": 2.82, "Voronoi_volume_A3": 8.8, "from_the_nearest_Hf_site_A": 2.46, "Bader_charge_e": 2.53}, "host_atoms_well_off_their_sites": 1, "levels": {"r²SCAN": {"highest_filled": {"eV": 0.44, "share_near_the_defect": 0.0}, "lowest_empty": {"eV": 2.71, "share_near_the_defect": 0.81}}}, "over_the_lowest_form_eV": {"r²SCAN": 0.39}}, {"form": "D", "Hf_atom_farthest_off_a_site": {"height_A": 0.66, "neighbours_A": {"O": [2.0, 2.01, 2.03, 2.06, 2.1, 2.25]}, "next_atom_beyond_those_A": 2.82, "Voronoi_volume_A3": 9.4, "from_the_nearest_Hf_site_A": 2.0, "Bader_charge_e": 2.52}, "host_atoms_well_off_their_sites": 1, "levels": {"r²SCAN": {"highest_filled": {"eV": 0.41, "share_near_the_defect": 0.0}, "lowest_empty": {"eV": 2.71, "share_near_the_defect": 0.7}}}, "over_the_lowest_form_eV": {"r²SCAN": 0.81}}, {"form": "E", "Hf_atom_farthest_off_a_site": {"height_A": 2.72, "neighbours_A": {"O": [1.98, 2.06, 2.07, 2.08, 2.17, 2.18, 2.25]}, "next_atom_beyond_those_A": 2.85, "Voronoi_volume_A3": 8.7, "from_the_nearest_Hf_site_A": 1.85, "Bader_charge_e": 2.57}, "host_atoms_well_off_their_sites": 3, "levels": {"r²SCAN": {"highest_filled": {"eV": 0.44, "share_near_the_defect": 0.0}, "lowest_empty": {"eV": 3.42, "share_near_the_defect": 0.67}}}, "over_the_lowest_form_eV": {"r²SCAN": 0.89}}, {"form": "F", "Hf_atom_farthest_off_a_site": {"height_A": 1.6, "neighbours_A": {"O": [1.94, 2.05, 2.08, 2.08, 2.11, 2.15]}, "next_atom_beyond_those_A": 2.71, "Voronoi_volume_A3": 9.0, "from_the_nearest_Hf_site_A": 2.18, "Bader_charge_e": 2.55}, "host_atoms_well_off_their_sites": 1, "levels": {"r²SCAN": {"highest_filled": {"eV": 0.44, "share_near_the_defect": 0.0}, "lowest_empty": {"eV": 3.05, "share_near_the_defect": 0.71}}}, "over_the_lowest_form_eV": {"r²SCAN": 0.97}}, {"form": "G", "Hf_atom_farthest_off_a_site": {"height_A": 0.68, "neighbours_A": {"O": [1.98, 2.02, 2.02, 2.06, 2.1, 2.25]}, "next_atom_beyond_those_A": 2.88, "Voronoi_volume_A3": 9.2, "from_the_nearest_Hf_site_A": 2.05, "Bader_charge_e": 2.55}, "host_atoms_well_off_their_sites": 1, "levels": {"r²SCAN": {"highest_filled": {"eV": 0.43, "share_near_the_defect": 0.0}, "lowest_empty": {"eV": 2.93, "share_near_the_defect": 0.68}}}, "over_the_lowest_form_eV": {"r²SCAN": 1.03}}, {"form": "H", "Hf_atom_farthest_off_a_site": {"height_A": 0.58, "neighbours_A": {"O": [2.02, 2.04, 2.04, 2.07, 2.11, 2.14]}, "next_atom_beyond_those_A": 2.95, "Voronoi_volume_A3": 9.4, "from_the_nearest_Hf_site_A": 1.71, "Bader_charge_e": 2.57}, "host_atoms_well_off_their_sites": 2, "levels": {"r²SCAN": {"highest_filled": {"eV": 0.4, "share_near_the_defect": 0.0}, "lowest_empty": {"eV": 3.23, "share_near_the_defect": 0.66}}}, "over_the_lowest_form_eV": {"r²SCAN": 1.04}}, {"form": "I", "Hf_atom_farthest_off_a_site": {"height_A": 0.87, "neighbours_A": {"O": [1.96, 1.98, 2.05, 2.1, 2.4, 2.44, 2.48]}, "next_atom_beyond_those_A": 2.91, "Voronoi_volume_A3": 9.8, "from_the_nearest_Hf_site_A": 1.61, "Bader_charge_e": 2.56}, "host_atoms_well_off_their_sites": 2, "levels": {"r²SCAN": {"highest_filled": {"eV": 0.4, "share_near_the_defect": 0.0}, "lowest_empty": {"eV": 3.22, "share_near_the_defect": 0.63}}}, "over_the_lowest_form_eV": {"r²SCAN": 1.07}}, {"form": "J", "Hf_atom_farthest_off_a_site": {"height_A": 1.72, "neighbours_A": {"O": [1.95, 2.07, 2.12, 2.15, 2.15, 2.23]}, "next_atom_beyond_those_A": 3.06, "Voronoi_volume_A3": 9.9, "from_the_nearest_Hf_site_A": 1.91, "Bader_charge_e": 2.61}, "host_atoms_well_off_their_sites": 2, "levels": {"r²SCAN": {"highest_filled": {"eV": 0.41, "share_near_the_defect": 0.0}, "lowest_empty": {"eV": 3.48, "share_near_the_defect": 0.71}}}, "over_the_lowest_form_eV": {"r²SCAN": 1.44}}], "main_hops": [{"hop": 1, "between_forms": ["B", "C"], "atoms_that_move_A": [["Hf", 0.49]], "Hf_at_the_top": {"height_A": 0.03, "neighbours_A": {"O": [2.03, 2.07, 2.09, 2.09, 2.26, 2.27, 2.49]}, "next_atom_beyond_those_A": 3.03, "Voronoi_volume_A3": 9.6, "Bader_charge_e": 2.76}, "levels": {"r²SCAN": {"highest_filled": {"eV": 0.44, "share_near_the_defect": 0.0}, "lowest_empty": {"eV": 2.71, "share_near_the_defect": 0.86}}}, "top": "Its higher end, as no barrier was found between the two.", "top_over_its_two_ends_eV": {"r²SCAN": [0.33, 0.0]}, "top_over_the_lowest_form_eV": {"r²SCAN": 0.39}}, {"hop": 2, "between_forms": ["B", "D"], "atoms_that_move_A": [["Hf", 1.03], ["O", 0.82], ["Hf", 0.81]], "Hf_at_the_top": {"height_A": 0.66, "neighbours_A": {"O": [2.0, 2.01, 2.03, 2.06, 2.1, 2.25]}, "next_atom_beyond_those_A": 2.82, "Voronoi_volume_A3": 9.4, "Bader_charge_e": 2.52}, "levels": {"r²SCAN": {"highest_filled": {"eV": 0.41, "share_near_the_defect": 0.0}, "lowest_empty": {"eV": 2.71, "share_near_the_defect": 0.89}}}, "top": "Its higher end, as no barrier was found between the two.", "top_over_its_two_ends_eV": {"r²SCAN": [0.76, 0.0]}, "top_over_the_lowest_form_eV": {"r²SCAN": 0.81}}, {"hop": 3, "between_forms": ["D", "H"], "atoms_that_move_A": [["O", 0.8]], "O_at_the_top": {"height_A": 1.56, "neighbours_A": {"Hf": [2.19, 2.24]}, "next_atom_beyond_those_A": 2.52, "Voronoi_volume_A3": 13.6, "Bader_charge_e": -1.41}, "levels": {"r²SCAN": {"highest_filled": {"eV": 0.42, "share_near_the_defect": 0.0}, "lowest_empty": {"eV": 3.07, "share_near_the_defect": 0.84}}, "HSE06": {"highest_filled": {"eV": 0.46, "share_near_the_defect": 0.0}, "lowest_empty": {"eV": 4.03, "share_near_the_defect": 0.84}}}, "top_over_its_two_ends_eV": {"r²SCAN": [0.3, 0.07]}, "top_over_the_lowest_form_eV": {"r²SCAN": 1.11}}, {"hop": 4, "between_forms": ["H", "B"], "atoms_that_move_A": [["Hf", 1.39], ["Hf", 0.99], ["O", 0.87]], "Hf_at_the_top": {"height_A": 0.91, "neighbours_A": {"O": [1.94, 1.99, 2.07, 2.1, 2.3, 2.31]}, "next_atom_beyond_those_A": 2.78, "Voronoi_volume_A3": 9.7, "Bader_charge_e": 2.53}, "levels": {"r²SCAN": {"highest_filled": {"eV": 0.41, "share_near_the_defect": 0.0}, "lowest_empty": {"eV": 3.03, "share_near_the_defect": 0.88}}, "HSE06": {"highest_filled": {"eV": 0.45, "share_near_the_defect": 0.0}, "lowest_empty": {"eV": 3.99, "share_near_the_defect": 0.88}}}, "top_over_its_two_ends_eV": {"r²SCAN": [0.11, 1.1]}, "top_over_the_lowest_form_eV": {"r²SCAN": 1.16}}, {"hop": 5, "between_forms": ["C", "J"], "atoms_that_move_A": [["Hf", 1.67], ["Hf", 1.05], ["O", 0.82]], "Hf_at_the_top": {"height_A": 1.67, "neighbours_A": {"O": [1.97, 2.05, 2.05, 2.06, 2.14]}, "next_atom_beyond_those_A": 2.69, "Voronoi_volume_A3": 10.2, "Bader_charge_e": 2.61}, "levels": {"r²SCAN": {"highest_filled": {"eV": 0.4, "share_near_the_defect": 0.0}, "lowest_empty": {"eV": 3.46, "share_near_the_defect": 0.85}}}, "top_over_its_two_ends_eV": {"r²SCAN": [1.12, 0.08]}, "top_over_the_lowest_form_eV": {"r²SCAN": 1.51}}, {"hop": 6, "between_forms": ["B", "J"], "atoms_that_move_A": [["Hf", 1.43]], "Hf_at_the_top": {"height_A": 1.34, "neighbours_A": {"O": [1.94, 1.98, 2.02, 2.06, 2.24]}, "next_atom_beyond_those_A": 2.78, "Voronoi_volume_A3": 10.2, "Bader_charge_e": 2.62}, "levels": {"r²SCAN": {"highest_filled": {"eV": 0.41, "share_near_the_defect": 0.0}, "lowest_empty": {"eV": 3.29, "share_near_the_defect": 0.77}}, "HSE06": {"highest_filled": {"eV": 0.45, "share_near_the_defect": 0.0}, "lowest_empty": {"eV": 4.29, "share_near_the_defect": 0.77}}}, "top_over_its_two_ends_eV": {"r²SCAN": [1.56, 0.18]}, "top_over_the_lowest_form_eV": {"r²SCAN": 1.61}}], "lowest_route_along_[010]": {"hops_in_a_repeat": 3, "repeat_A": {"[010]": 5.18, "[-101]": 0.0}, "highest_hop": 6, "migration_barrier_eV": {"r²SCAN": 1.61, "HSE06": 1.62, "DD-PBE0": 1.6, "PBEsol": 1.53}}, "lowest_route_along_[-101]": {"hops_in_a_repeat": 6, "repeat_A": {"[010]": 0.0, "[-101]": 7.94}, "highest_hop": 4, "migration_barrier_eV": {"r²SCAN": 1.16, "HSE06": 1.21, "DD-PBE0": 1.19, "PBEsol": 1.07}}}], "result": {"in the perfect crystal": {"migration_barrier_eV": {"r²SCAN": 2.28, "HSE06": 2.28, "DD-PBE0": 2.26, "PBEsol": 2.18}}, "along [010]": {"migration_barrier_eV": {"r²SCAN": 1.61, "HSE06": 1.62, "DD-PBE0": 1.6, "PBEsol": 1.53}}, "along [-101]": {"migration_barrier_eV": {"r²SCAN": 1.16, "HSE06": 1.21, "DD-PBE0": 1.19, "PBEsol": 1.07}}, "easiest_direction_less_the_perfect_crystal_eV": {"r²SCAN": -1.13, "HSE06": -1.07, "DD-PBE0": -1.06, "PBEsol": -1.11}, "agreement": "The methods agree on the sign. In r²SCAN, HSE06, DD-PBE0 and PBEsol the migration barrier is lower along the boundary. They span 0.07 eV, or 6% of the largest. A charged cell gives no segregation energy, so this doesn't say whether the boundary carries more or less than the crystal. A barrier can be higher only because the defect is bound.", "log10_rates": {"about": "The common logarithm of (kT/h) exp(−E/kT), per second, with that migration barrier as E. The prefactor is assumed, and entropies and correlation are left out, so it may be off by a few powers of ten. It's for a defect that is already there.", "at_400_C": {"easiest direction": {"r²SCAN": 4.5, "HSE06": 4.1, "DD-PBE0": 4.2, "PBEsol": 5.1, "spread": 1.0}, "perfect crystal": {"r²SCAN": -3.9, "HSE06": -3.9, "DD-PBE0": -3.8, "PBEsol": -3.2, "spread": 0.7}}, "at_1000_C": {"easiest direction": {"r²SCAN": 8.8, "HSE06": 8.6, "DD-PBE0": 8.7, "PBEsol": 9.2, "spread": 0.6}, "perfect crystal": {"r²SCAN": 4.4, "HSE06": 4.4, "DD-PBE0": 4.5, "PBEsol": 4.8, "spread": 0.4}}}}, "structures": {"of": "the Hf interstitial, at the boundary, relaxed in r²SCAN", "cell_A": [[5.1817, 7.9432, 0.0], [-5.1817, 7.9432, 0.0], [0.0, 0.0, 33.8204]], "boundary_at_z_A": 16.91, "symbols": "O O O O O O O O O O O O O O O O O O O O O O O O Hf Hf Hf Hf Hf Hf Hf Hf Hf Hf Hf Hf O O O O O O O O O O O O O O O O O O O O O O O O O O O O O O O O O O O O O O O O O O O O O O O O O O O O O O O O O O O O O O O O O O O O O O O O O O O O O O O O O O O O O O O O O O O O O O O O O O O O O O O O O O O O O O O O O O O O O O O O O O O O O O O O O O O O O O O O Hf Hf Hf Hf Hf Hf Hf Hf Hf Hf Hf Hf Hf Hf Hf Hf Hf Hf Hf Hf Hf Hf Hf Hf Hf Hf Hf Hf Hf Hf Hf Hf Hf Hf Hf Hf Hf Hf Hf Hf Hf Hf Hf Hf Hf Hf Hf Hf Hf Hf Hf Hf Hf Hf Hf Hf Hf Hf Hf Hf Hf Hf Hf Hf Hf Hf Hf Hf Hf", "lowest_form_A": [[1.34, 6.0, 0.19], [4.13, 1.2, 0.31], [3.58, 6.89, 1.5], [1.24, 3.82, 1.57], [3.8, 3.7, 1.83], [1.56, 0.46, 1.91], [1.56, 4.44, 31.91], [3.8, 7.67, 31.99], [1.24, 7.79, 32.25], [3.58, 2.91, 32.32], [4.13, 5.17, 33.51], [1.34, 2.02, 33.63], [1.34, 13.94, 0.19], [4.13, 9.14, 0.31], [3.58, 14.83, 1.5], [1.24, 11.76, 1.57], [3.8, 11.64, 1.83], [1.56, 8.41, 1.91], [1.56, 12.38, 31.91], [3.8, 15.61, 31.99], [1.24, 15.74, 32.25], [3.58, 10.86, 32.32], [4.13, 13.11, 33.51], [1.34, 9.97, 33.63], [2.46, 0.02, 0.13], [4.99, 5.44, 1.63], [0.19, 2.0, 1.74], [0.19, 5.97, 32.08], [4.99, 1.47, 32.19], [2.46, 3.99, 33.69], [2.46, 7.96, 0.13], [4.99, 13.39, 1.63], [0.19, 9.94, 1.74], [0.19, 13.91, 32.08], [4.99, 9.41, 32.19], [2.46, 11.93, 33.69], [4.18, 1.02, 3.14], [1.27, 5.88, 3.16], [3.92, 5.66, 3.66], [0.98, 2.58, 3.69], [3.53, 3.04, 4.81], [1.32, 7.92, 4.84], [3.85, 7.71, 5.34], [1.66, 4.7, 5.35], [4.28, 5.06, 6.5], [1.26, 2.05, 6.53], [3.91, 1.83, 7.01], [0.92, 6.76, 7.04], [3.49, 7.12, 8.2], [1.33, 4.11, 8.2], [3.86, 3.9, 8.7], [1.64, 0.86, 8.73], [4.27, 1.23, 9.84], [1.24, 6.15, 9.9], [3.87, 5.97, 10.44], [1.01, 2.88, 10.41], [3.68, 3.4, 11.47], [1.3, 0.26, 11.62], [3.86, 0.07, 12.06], [1.56, 4.87, 12.08], [3.94, 5.64, 13.61], [1.34, 2.33, 13.32], [4.01, 2.03, 13.65], [1.18, 6.84, 13.91], [3.56, 7.69, 15.23], [0.98, 4.46, 15.24], [3.31, 3.85, 15.24], [1.01, 0.72, 15.24], [1.18, 6.85, 16.57], [4.01, 2.05, 16.84], [3.95, 5.64, 16.86], [1.34, 2.35, 17.15], [1.56, 4.9, 18.39], [3.86, 0.09, 18.43], [1.31, 0.3, 18.86], [3.68, 3.42, 19.01], [1.01, 2.93, 20.06], [3.88, 6.0, 20.04], [1.24, 6.2, 20.57], [4.29, 1.26, 20.65], [1.66, 0.93, 21.74], [3.86, 3.95, 21.78], [1.33, 4.16, 22.27], [3.47, 7.14, 22.28], [0.9, 6.85, 23.43], [3.92, 1.89, 23.46], [1.26, 2.13, 23.94], [4.31, 5.1, 24.0], [1.7, 4.83, 25.1], [3.85, 7.79, 25.13], [1.33, 0.09, 25.63], [3.46, 3.05, 25.67], [0.89, 2.79, 26.78], [3.92, 5.75, 26.82], [1.26, 5.98, 27.31], [4.3, 1.02, 27.34], [1.69, 0.72, 28.47], [3.84, 3.71, 28.5], [1.32, 3.93, 28.99], [3.52, 6.97, 29.02], [0.96, 6.55, 30.14], [3.92, 1.67, 30.17], [1.27, 1.89, 30.66], [4.18, 4.97, 30.69], [4.18, 8.96, 3.14], [1.27, 13.82, 3.16], [3.92, 13.6, 3.66], [0.98, 10.52, 3.69], [3.53, 10.98, 4.81], [1.32, 15.87, 4.84], [3.85, 15.65, 5.34], [1.66, 12.64, 5.36], [4.28, 13.0, 6.5], [1.27, 9.98, 6.53], [3.91, 9.77, 7.03], [0.92, 14.71, 7.04], [3.47, 15.05, 8.18], [1.33, 12.06, 8.2], [3.86, 11.84, 8.72], [1.64, 8.77, 8.71], [4.24, 9.22, 9.89], [1.23, 14.12, 9.91], [3.9, 13.9, 10.41], [1.05, 10.76, 10.34], [3.58, 11.38, 11.58], [1.32, 8.15, 11.66], [3.9, 8.05, 12.12], [1.42, 12.77, 12.01], [4.1, 13.54, 13.28], [1.32, 10.34, 13.15], [3.92, 10.1, 13.73], [1.32, 14.64, 13.64], [3.47, 15.65, 15.24], [1.0, 12.33, 15.24], [3.59, 12.14, 15.24], [1.44, 9.11, 15.24], [1.32, 14.66, 16.85], [3.92, 10.11, 16.75], [4.1, 13.55, 17.2], [1.32, 10.36, 17.32], [1.42, 12.8, 18.47], [3.9, 8.07, 18.36], [1.32, 8.18, 18.82], [3.58, 11.4, 18.91], [1.05, 10.8, 20.13], [3.9, 13.94, 20.07], [1.23, 14.17, 20.56], [4.26, 9.24, 20.59], [1.65, 8.84, 21.76], [3.86, 11.89, 21.76], [1.33, 12.12, 22.27], [3.45, 15.08, 22.3], [0.9, 14.81, 23.43], [3.92, 9.83, 23.44], [1.26, 10.06, 23.94], [4.32, 13.03, 23.99], [1.7, 12.77, 25.1], [3.85, 15.73, 25.13], [1.33, 8.02, 25.63], [3.46, 10.99, 25.67], [0.89, 10.73, 26.78], [3.92, 13.7, 26.82], [1.26, 13.92, 27.31], [4.3, 8.96, 27.34], [1.69, 8.66, 28.47], [3.84, 11.65, 28.5], [1.32, 11.87, 28.99], [3.52, 14.91, 29.02], [0.96, 14.49, 30.14], [3.92, 9.61, 30.17], [1.27, 9.84, 30.66], [4.18, 12.92, 30.69], [2.81, 7.48, 3.33], [2.38, 4.05, 3.41], [4.96, 1.6, 4.99], [0.22, 6.11, 5.1], [2.81, 3.66, 6.66], [2.37, 0.23, 6.77], [4.97, 5.73, 8.34], [0.22, 2.29, 8.45], [2.79, 7.8, 10.03], [2.36, 4.37, 10.07], [5.04, 1.86, 11.66], [0.18, 6.36, 11.85], [2.83, 3.79, 13.19], [2.42, 0.49, 13.51], [5.41, 6.49, 15.25], [0.07, 2.58, 15.24], [2.38, 8.58, 16.99], [2.82, 3.81, 17.29], [0.18, 6.39, 18.63], [5.04, 1.89, 18.83], [2.37, 4.42, 20.41], [2.79, 7.83, 20.46], [0.22, 2.35, 22.03], [4.97, 5.79, 22.16], [2.37, 0.31, 23.71], [2.81, 3.74, 23.82], [0.22, 6.2, 25.38], [4.96, 1.69, 25.48], [2.37, 4.16, 27.05], [2.81, 7.59, 27.15], [0.22, 2.11, 28.72], [4.96, 5.54, 28.83], [2.38, 0.06, 30.39], [2.81, 3.49, 30.48], [2.81, 15.42, 3.33], [2.38, 11.99, 3.42], [4.96, 9.54, 5.0], [0.22, 14.05, 5.09], [2.82, 11.61, 6.67], [2.37, 8.16, 6.77], [4.95, 13.68, 8.35], [0.23, 10.23, 8.42], [2.8, 15.74, 10.03], [2.36, 12.3, 10.11], [4.98, 9.88, 11.71], [0.19, 14.36, 11.81], [2.7, 11.96, 13.34], [2.38, 8.57, 13.48], [4.67, 13.99, 15.24], [0.06, 10.56, 15.25], [2.42, 16.39, 16.97], [2.7, 11.97, 17.15], [0.19, 14.39, 18.68], [4.98, 9.9, 18.78], [2.36, 12.34, 20.38], [2.8, 15.78, 20.46], [0.23, 10.28, 22.06], [4.96, 13.73, 22.14], [2.37, 8.24, 23.71], [2.81, 11.68, 23.82], [0.22, 14.15, 25.39], [4.96, 9.63, 25.48], [2.37, 12.1, 27.05], [2.81, 15.53, 27.15], [0.22, 10.05, 28.72], [4.96, 13.49, 28.82], [2.38, 8.01, 30.39], [2.81, 11.43, 30.48], [2.52, 5.91, 15.24]], "top_of_the_easiest_route_A": [[1.34, 6.0, 0.19], [4.13, 1.2, 0.31], [3.58, 6.89, 1.5], [1.24, 3.82, 1.57], [3.8, 3.7, 1.83], [1.56, 0.46, 1.91], [1.56, 4.44, 31.91], [3.8, 7.67, 31.99], [1.24, 7.79, 32.25], [3.58, 2.91, 32.32], [4.13, 5.17, 33.51], [1.34, 2.02, 33.63], [1.34, 13.94, 0.19], [4.13, 9.14, 0.31], [3.58, 14.83, 1.5], [1.24, 11.76, 1.57], [3.8, 11.64, 1.83], [1.56, 8.41, 1.91], [1.56, 12.38, 31.91], [3.8, 15.61, 31.99], [1.24, 15.74, 32.25], [3.58, 10.86, 32.32], [4.13, 13.11, 33.51], [1.34, 9.97, 33.63], [2.46, 0.02, 0.13], [4.99, 5.44, 1.63], [0.19, 2.0, 1.74], [0.19, 5.97, 32.08], [4.99, 1.47, 32.19], [2.46, 3.99, 33.69], [2.46, 7.96, 0.13], [4.99, 13.39, 1.63], [0.19, 9.94, 1.74], [0.19, 13.91, 32.08], [4.99, 9.41, 32.19], [2.46, 11.93, 33.69], [4.18, 1.01, 3.13], [1.26, 5.87, 3.16], [3.92, 5.65, 3.66], [0.96, 2.58, 3.69], [3.51, 3.02, 4.81], [1.31, 7.92, 4.83], [3.83, 7.7, 5.33], [1.67, 4.71, 5.36], [4.28, 5.02, 6.5], [1.25, 2.04, 6.52], [3.9, 1.81, 7.01], [0.88, 6.78, 7.05], [3.45, 7.06, 8.16], [1.31, 4.08, 8.21], [3.83, 3.86, 8.7], [1.67, 0.89, 8.73], [4.29, 1.16, 9.83], [1.24, 6.15, 9.86], [3.9, 5.91, 10.39], [0.88, 2.92, 10.43], [3.45, 3.24, 11.52], [1.31, 0.24, 11.6], [3.81, 0.04, 12.05], [1.63, 4.96, 12.05], [4.25, 5.36, 13.26], [1.24, 2.26, 13.33], [3.89, 2.06, 13.74], [0.93, 6.96, 13.7], [3.32, 7.1, 15.45], [1.25, 4.46, 14.81], [3.72, 4.09, 15.32], [1.68, 1.29, 15.82], [1.0, 6.72, 16.6], [4.05, 1.73, 16.8], [4.22, 5.49, 17.25], [0.96, 3.43, 17.03], [1.82, 5.24, 18.47], [3.84, 0.08, 18.55], [1.35, 0.56, 18.52], [3.62, 3.25, 18.93], [1.14, 2.9, 19.71], [3.98, 5.96, 20.1], [1.28, 6.22, 20.62], [4.39, 1.25, 20.67], [1.68, 1.0, 21.7], [3.91, 3.95, 21.76], [1.36, 4.11, 22.15], [3.52, 7.18, 22.29], [0.95, 6.85, 23.42], [3.95, 1.91, 23.45], [1.27, 2.14, 23.93], [4.34, 5.12, 23.96], [1.72, 4.83, 25.07], [3.87, 7.81, 25.12], [1.35, 0.1, 25.62], [3.48, 3.07, 25.65], [0.91, 2.8, 26.77], [3.94, 5.77, 26.81], [1.28, 5.98, 27.29], [4.31, 1.04, 27.32], [1.69, 0.72, 28.46], [3.85, 3.72, 28.49], [1.33, 3.94, 28.98], [3.53, 6.98, 29.02], [0.97, 6.55, 30.13], [3.93, 1.68, 30.16], [1.27, 1.9, 30.66], [4.19, 4.98, 30.68], [4.18, 8.96, 3.13], [1.26, 13.82, 3.16], [3.92, 13.59, 3.66], [0.96, 10.53, 3.69], [3.51, 10.96, 4.81], [1.31, 15.86, 4.83], [3.83, 15.64, 5.32], [1.67, 12.65, 5.36], [4.28, 12.96, 6.49], [1.25, 9.98, 6.52], [3.9, 9.75, 7.02], [0.88, 14.72, 7.05], [3.44, 15.01, 8.16], [1.32, 12.04, 8.2], [3.83, 11.8, 8.71], [1.68, 8.84, 8.73], [4.29, 9.11, 9.87], [1.24, 14.08, 9.91], [3.89, 13.86, 10.36], [0.88, 10.89, 10.39], [3.44, 11.16, 11.56], [1.3, 8.2, 11.55], [3.82, 7.95, 12.09], [1.61, 12.92, 12.14], [4.17, 13.29, 13.13], [1.23, 10.27, 13.19], [3.88, 9.92, 13.8], [0.9, 15.03, 13.87], [3.54, 15.39, 14.9], [1.25, 12.14, 15.23], [3.84, 12.04, 15.26], [1.46, 9.01, 15.25], [1.09, 14.67, 16.6], [3.93, 9.91, 16.74], [3.88, 13.78, 17.07], [1.36, 10.34, 17.32], [1.59, 12.92, 18.4], [3.83, 8.01, 18.48], [1.31, 8.14, 18.77], [3.61, 11.51, 18.83], [1.08, 10.88, 20.09], [3.96, 13.93, 20.12], [1.3, 14.27, 20.51], [4.21, 9.31, 20.61], [1.7, 8.87, 21.74], [3.9, 11.88, 21.73], [1.38, 12.18, 22.24], [3.5, 15.1, 22.32], [0.93, 14.85, 23.41], [3.95, 9.85, 23.45], [1.3, 10.09, 23.93], [4.36, 13.02, 23.98], [1.72, 12.8, 25.08], [3.87, 15.74, 25.12], [1.35, 8.04, 25.61], [3.47, 11.01, 25.66], [0.91, 10.74, 26.76], [3.94, 13.71, 26.81], [1.27, 13.93, 27.29], [4.31, 8.98, 27.33], [1.69, 8.67, 28.46], [3.85, 11.66, 28.49], [1.33, 11.88, 28.98], [3.53, 14.92, 29.02], [0.97, 14.49, 30.13], [3.93, 9.62, 30.16], [1.27, 9.84, 30.66], [4.19, 12.92, 30.68], [2.8, 7.47, 3.34], [2.38, 4.04, 3.43], [4.95, 1.59, 5.0], [0.21, 6.1, 5.1], [2.8, 3.64, 6.67], [2.35, 0.22, 6.77], [4.95, 5.7, 8.35], [0.2, 2.27, 8.45], [2.79, 7.75, 10.01], [2.34, 4.32, 10.1], [4.94, 1.88, 11.67], [0.19, 6.37, 11.76], [2.79, 3.94, 13.34], [2.37, 0.5, 13.45], [5.03, 5.9, 15.17], [0.2, 2.57, 15.18], [2.41, 8.43, 16.88], [2.29, 2.27, 17.82], [0.16, 6.4, 18.65], [5.16, 1.88, 18.81], [2.47, 4.42, 20.32], [2.79, 7.76, 20.47], [0.2, 2.36, 22.05], [5.02, 5.81, 22.12], [2.4, 0.34, 23.72], [2.84, 3.75, 23.8], [0.24, 6.21, 25.38], [4.99, 1.7, 25.48], [2.39, 4.17, 27.04], [2.82, 7.6, 27.15], [0.23, 2.12, 28.72], [4.97, 5.55, 28.82], [2.38, 0.07, 30.4], [2.81, 3.5, 30.48], [2.8, 15.41, 3.34], [2.37, 11.99, 3.43], [4.95, 9.54, 5.0], [0.21, 14.04, 5.11], [2.8, 11.59, 6.68], [2.36, 8.16, 6.77], [4.94, 13.64, 8.34], [0.2, 10.22, 8.43], [2.78, 15.7, 10.01], [2.35, 12.27, 10.13], [4.94, 9.78, 11.71], [0.17, 14.32, 11.83], [2.74, 11.8, 13.37], [2.29, 8.43, 13.42], [4.89, 13.87, 14.94], [0.04, 10.45, 15.23], [2.82, 15.56, 16.73], [2.7, 11.9, 17.02], [0.19, 14.39, 18.55], [4.74, 9.89, 18.79], [2.39, 12.42, 20.33], [2.87, 15.79, 20.53], [0.27, 10.32, 22.04], [5.01, 13.72, 22.13], [2.39, 8.26, 23.7], [2.83, 11.71, 23.81], [0.23, 14.17, 25.38], [4.98, 9.65, 25.49], [2.38, 12.12, 27.05], [2.82, 15.54, 27.16], [0.22, 10.06, 28.72], [4.97, 13.49, 28.82], [2.38, 8.01, 30.4], [2.81, 11.44, 30.48], [2.37, 5.18, 16.54]]}, "run_times": ["search for forms and paths on the learned potential PET-MAD (241 atoms): 7,726 s on 16 vCPUs (Intel Xeon).", "r²SCAN relaxations of forms, paths and saddles in the DFT code, 55 runs (241 atoms): 23 to 322 s each on one H100.", "search for forms and paths on the learned potential PET-MAD, 12 runs (241 atoms): 3 to 13,495 s each on 8 vCPUs (AMD EPYC, Intel Xeon).", "r²SCAN single point, with a search for lower electronic states, in the DFT code, 28 runs (240 to 241 atoms): 26 to 35 s each on one H100.", "HSE06 stresses of the perfect crystal, for its lattice, in the DFT code (12 atoms): 42 s on 16 vCPUs (AMD EPYC).", "HSE06 single point, with a search for lower electronic states, in the DFT code, 9 runs (240 to 241 atoms): 76 to 84 s each on one H100.", "r²SCAN electronic permittivity of the perfect crystal (12 atoms): 29 s on 16 vCPUs (AMD EPYC).", "DD-PBE0 stresses of the perfect crystal, for its lattice, in the DFT code (12 atoms): 34 s on 16 vCPUs (AMD EPYC).", "DD-PBE0 single point, with a search for lower electronic states, in the DFT code, 8 runs (241 atoms): 90 to 99 s each on one H100.", "PBEsol stresses of the perfect crystal, for its lattice, in the DFT code (12 atoms): 10 s on 16 vCPUs (AMD EPYC).", "PBEsol single point, with a search for lower electronic states, in the DFT code, 9 runs (240 to 241 atoms): 16 to 21 s each on one H100.", "DD-PBE0 single point, with a search for lower electronic states, in the DFT code, 2 runs (240 atoms): 86 to 99 s each on one H200.", "r²SCAN band edges of the perfect crystal (12 atoms): 5 s on 16 vCPUs (AMD EPYC).", "HSE06 band edges of the perfect crystal (12 atoms): 14 s on 16 vCPUs (AMD EPYC).", "DD-PBE0 band edges of the perfect crystal (12 atoms): 16 s on 16 vCPUs (AMD EPYC).", "PBEsol band edges of the perfect crystal (12 atoms): 4 s on 16 vCPUs (AMD EPYC).", "r²SCAN relaxations of forms, paths and saddles in the DFT code, 42 runs (241 atoms): 175 to 5,480 s each on 16 vCPUs (AMD EPYC 9755, Intel Xeon 6975P-C, Intel Xeon Platinum 8375C, Intel Xeon Platinum 8488C).", "HSE06 single point, with a search for lower electronic states, in the DFT code (240 atoms): 86 s on one H200.", "PBEsol single point, with a search for lower electronic states, in the DFT code (240 atoms): 21 s on one H200."]}